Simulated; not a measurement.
{"formula": "Be4TeO7", "space_group": "F-43m", "property": "elastic stiffness", "method": {"name": "r²SCAN, from the stresses under strains of about 1% with the atoms relaxed, at 0 K", "program": "dft", "known_error": "In our tests of r²SCAN on semiconductors and insulators without moments, the bulk modulus was typically 6% from the measured one (167 crystals), and the shear modulus 4%, mostly too high (57)."}, "notes": ["The constants are the independent ones, in Voigt's notation.", "The first three moduli are a polycrystal's, as Hill's means of Reuss's and Voigt's bounds, and they give the sound speeds and the Debye temperature. The hydrostatic bulk modulus is a single crystal's, in the limit of zero pressure. The minimum conductivity is Cahill's estimate of what vibrations alone would carry in the same solid fully disordered, at high temperature, and isn't the crystal's.", "An elastically stable crystal can still have unstable vibrations.", "The values leave out spin–orbit coupling.", "The remaining notes are on the crystal's structure and ground state.", "The gap in r²SCAN is typically 20 to 30% too narrow, by our tests."], "structure": {"cell": {"a": 7.581}, "sites": [["Be", "16e", 0.373, 0.373, 0.373], ["Te", "4a", 0, 0, 0], ["O", "4c", 0.25, 0.25, 0.25], ["O", "24f", 0.2533, 0, 0]], "relaxed_in": "r²SCAN", "starting_structure": "a measured one from the Crystallography Open Database"}, "values": {"bulk_modulus_GPa": 201, "shear_modulus_GPa": 122, "young_modulus_GPa": 305, "poisson_ratio": 0.25, "elastically_stable": true, "elastic_constants_GPa": {"C11": 319, "C12": 142, "C44": 152}, "density_g_per_cm3": 4.2, "hydrostatic_bulk_modulus_GPa": 201, "bulk_modulus_bounds_GPa": [201, 201], "shear_modulus_bounds_GPa": [118, 127], "universal_anisotropy_index": 0.36, "bulk_over_shear_modulus": 1.64, "young_moduli_along_x_y_z_GPa": [231, 231, 231], "linear_compressibilities_along_x_y_z_per_TPa": [1.66, 1.66, 1.66], "longitudinal_sound_speed_km_per_s": 9.31, "transverse_sound_speed_km_per_s": 5.4, "mean_sound_speed_km_per_s": 5.99, "debye_temperature_K": 855, "minimum_lattice_thermal_conductivity_W_per_m_K": 2.6}, "measured": ["Measured: density 4.2 g/cm³ (cubic, powder, measured density)."], "ground_state": {"method": "r²SCAN", "program": "dft", "energy_above_hull_meV_per_atom": 0, "magnetic_order": "none"}, "run_times": {"this_property": ["r²SCAN relaxation in a fixed cell for the elastic constants, 2 runs (12 atoms, 6×6×6 k-mesh, 5 steps): 16 to 24 s each on 4 vCPUs."]}}